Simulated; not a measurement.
{"formula": "AgPbZnCl5", "space_group": "C2/c", "property": "relaxed structure and formation energy", "method": {"name": "r²SCAN+rVV10", "program": "dft"}, "notes": ["A learned potential took the relaxation's first steps, and DFT finished it. No distortion of lower symmetry was looked for, except any that an order of spins or orbitals brings, so the crystal may be unstable against one.", "The values with spin–orbit coupling rest on a further run, with no atom moved. All the others leave it out. In our tests on four compounds of Pb, formation energies lay 0.12 eV per atom below measured enthalpies on average without the coupling, and 0.03 below with it.", "The hull is built from a list of measured and predicted phases of these elements, in the same method. Most of those were relaxed by a learned potential and then loosely by DFT, which in a few left the potential's cell as it was.", "In our tests the cohesive energies of 22 transition metals missed by 0.4 eV per atom on average, and a compound carries its elements' errors in proportion.", "Without spin–orbit coupling, which lowers free atoms of Tl, Pb, Bi and Po, the cohesive energy is too high.", "A label such as Cl1 counts that element's sites, in the structure's order.", "The formation energy is relative to fcc Ag, fcc Pb, hcp Zn and Cl₂ molecules.", "Our list of phases has no other structure of this formula, so none was compared.", "r²SCAN+rVV10 puts Cu's and Ag's filled d levels too high, so such a compound's gap is typically 1 to 2 eV too narrow, and can close.", "With spin–orbit coupling a gap in r²SCAN+rVV10 is usually too narrow, so it needn't be nearer the real one than the gap without."], "values": {"formation_energy_eV_per_atom": -1.176, "energy_above_hull_meV_per_atom": 75, "cohesive_energy_eV_per_atom": 2.99, "band_gap_eV": 3.9, "gap_is_direct": false, "least_direct_gap_eV": 3.98, "density_g_per_cm3": 4.19, "volume_Å3_per_atom": 27.62, "magnetic_order": "none", "formation_energy_with_spin_orbit_eV_per_atom": -1.135, "band_gap_with_spin_orbit_eV": 3.26, "least_direct_gap_with_spin_orbit_eV": 3.26, "dimensions_of_bonding": 3, "is_polar": false, "nearest_neighbours_Å": {"Zn–Cl": 2.24, "Ag–Cl": 2.49, "Pb–Cl": 2.83}, "neighbours": {"Ag": "5 Cl (1 at 2.49, 2 at 2.66 and 2 at 3.07 Å)", "Pb": "6 Cl (2 at 2.83, 2 at 2.87 and 2 at 2.95 Å) [PbCl₆ octahedron, angles 79 to 101°]", "Zn": "4 Cl (2 at 2.24 and 2 at 2.29 Å) [ZnCl₄ tetrahedron, angles 101 to 112°]", "Cl1": "1 Ag at 2.49 Å and 2 Pb at 2.83 Å", "Cl2": "1 Zn at 2.29 Å, 1 Ag at 2.66 Å and 1 Pb at 2.95 Å", "Cl3": "1 Zn at 2.24 Å, 1 Pb at 2.87 Å and 1 Ag at 3.07 Å"}, "shortest_distances_of_other_pairs_Å": {"Ag–Zn": 3.46}, "lowest_mixture_of_other_formulas": [{"formula": "PbCl2", "space_group": "Pnma", "share_of_atoms": 0.375, "formation_energy_eV_per_atom": -1.464, "structure_is_from": "the Materials Project"}, {"formula": "ZnCl2", "space_group": "P4_2/nmc", "share_of_atoms": 0.375, "formation_energy_eV_per_atom": -1.424, "structure_is_from": "the Materials Project"}, {"formula": "AgCl", "space_group": "Fm-3m", "share_of_atoms": 0.25, "formation_energy_eV_per_atom": -0.673, "structure_is_from": "the Materials Project"}], "energy_above_that_mixture_meV_per_atom": 75}, "structure": {"cell": {"a": 9.253, "b": 10.998, "c": 9.877, "beta": 118.45}, "sites": [["Ag", "4e", 0, 0.1049, 0.25], ["Pb", "4c", 0.25, 0.25, 0], ["Zn", "4e", 0, 0.4192, 0.25], ["Cl", "4e", 0, 0.8786, 0.25], ["Cl", "8f", 0.0308, 0.286, 0.4404], ["Cl", "8f", 0.2251, 0.4649, 0.826]], "relaxed_in": "r²SCAN+rVV10", "before_relaxation": {"source": "a calculated one from the Alexandria database", "space_group": "C2/c", "cell": {"a": 9.745, "b": 11.031, "c": 10.346, "beta": 117.91}, "sites": [["Ag", "4e", 0, 0.0959, 0.25], ["Pb", "4c", 0.25, 0.25, 0], ["Zn", "4e", 0, 0.4157, 0.25], ["Cl", "4e", 0, 0.8703, 0.25], ["Cl", "8f", 0.0072, 0.2769, 0.4227], ["Cl", "8f", 0.2197, 0.4723, 0.8408]]}}, "notes_on_the_results": {"notes": ["Through its 5 Cl, Ag shares edges with 2 Pb and 1 Zn, and corners with 2 Pb and 2 Zn. Through its 6 Cl, Pb shares edges with 2 Ag, and corners with 2 Ag, 2 Pb (Pb–Cl–Pb 120°) and 4 Zn. Through its 4 Cl, Zn shares an edge with 1 Ag, and corners with 2 Ag and 4 Pb.", "No moments survive from a start with parallel spins.", "The band gap is indirect, from a point near k = (0.4, 0.33, −0.23) to the zone-boundary point k = (0, 1, 0). The least direct gap lies at the zone-boundary point k = (0.5, 0.5, −0.5). Here k is in the reciprocal axes of the conventional cell."], "on_the_method": {"known_error": "On compounds with a large volume per atom in our tests, it missed measured formation enthalpies by 0.06 eV per atom and volumes by 1.7% on average. Its competing phases and elements may have used any of our builds. Put on one zero, their energies agreed within 0.13 meV per atom in nine of ten, but about one magnetic run in fifty ended in another state."}}, "run_times": {"relaxation_and_ground_state": ["The learned potential PET-MAD, first guess at the structure, which DFT may not use (16 atoms): 11 s on 4 vCPUs (Intel Xeon).", "r²SCAN+rVV10 single point (16 atoms, 30 k-points, spin-polarised): 5 s on 16 vCPUs (AMD EPYC).", "r²SCAN+rVV10 single point (16 atoms, 16 k-points): 11 s on 4 vCPUs (Intel Xeon).", "r²SCAN+rVV10 relaxation, 2 runs (16 atoms): 6 s (96 k-points, 2 steps) and 18 s (30 k-points, 7 steps) on 16 vCPUs.", "r²SCAN+rVV10 single point with band energies, 3 runs (16 atoms, 30 k-points): from 7 s (bands at 59 k-points) to 14 s (bands at 73 k-points) on 16 vCPUs, summing to 33 s.", "r²SCAN+rVV10+SOC single point with band energies, 2 runs (16 atoms, 16 k-points): 20 s (bands at 11 k-points) and 25 s (with a search for the band edges over many further k-points) on 16 vCPUs (Intel Xeon).", "Together these used 30 vCPU-minutes."]}}